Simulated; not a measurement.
{"formula": "Ag2MgTeS4", "space_group": "Imma", "property": "electric field gradients and quadrupole couplings", "method": {"name": "r²SCAN", "program": "dft", "known_error": "In our tests on 74 crystals, 83 quadrupole couplings of various elements lay typically 10% from the measured ones, and within 25% four times in five, though small ones can be far off."}, "notes": ["The gradients are for atoms at rest. Vzz is the tensor's principal value of largest size. A coupling is the size of eQVzz/h, for the isotope's tabulated quadrupole moment Q (Stone, IAEA, INDC(NDS)-0833, 2021). A site's number counts its element's sites in the structure's order.", "Spin–orbit coupling is left out, which can move the gradients at and beside Te. In our tests it moved some heavy elements' by next to nothing, and Bi's in Bi₂Se₃ by over half.", "The remaining notes are on the crystal's structure and ground state.", "r²SCAN puts Cu's and Ag's filled d levels too high, so such a compound's gap is typically 0.6 to 1.1 eV too narrow, and can close."], "values": {"sites": {"Ag1": {"Vzz_1e21_V_per_m2": -1.33, "asymmetry": 0.54}, "Ag2": {"Vzz_1e21_V_per_m2": 1.35, "asymmetry": 0.66}, "Mg": {"Vzz_1e21_V_per_m2": 0.3, "asymmetry": 0.57, "Vzz_axis": "towards a neighbouring S", "isotope": "25Mg", "quadrupole_coupling_size_MHz": 1.43, "highest_NQR_line_MHz": 0.407}, "Te": {"Vzz_1e21_V_per_m2": -5.67, "asymmetry": 0.76}, "S1": {"Vzz_1e21_V_per_m2": 12.2, "asymmetry": 0.05, "isotope": "33S", "quadrupole_coupling_size_MHz": 20.5, "highest_NQR_line_MHz": 10.2}, "S2": {"Vzz_1e21_V_per_m2": -11.8, "asymmetry": 0.06, "isotope": "33S", "quadrupole_coupling_size_MHz": 19.9, "highest_NQR_line_MHz": 9.94}}}, "structure": {"cell": {"a": 7.596, "b": 7.722, "c": 10.786}, "sites": [["Ag", "4a", 0, 0, 0], ["Ag", "4c", 0.25, 0.25, 0.25], ["Mg", "4d", 0.25, 0.25, 0.75], ["Te", "4b", 0, 0, 0.5], ["S", "8h", 0, 0.0152, 0.7476], ["S", "8i", 0.2498, 0.25, 0.5068]], "relaxed_in": "r²SCAN", "starting_structure": "a calculated one from the Alexandria database"}, "ground_state": {"method": "r²SCAN", "program": "dft", "energy_above_hull_meV_per_atom": 76, "magnetic_order": "none"}, "notes_on_the_results": {"notes": ["At Ag1, Ag2, Te, S1 and S2, a coarser mesh of k-points may change the gradient by up to a quarter, or by 0.04 × 10²¹ V/m² where it is small."]}, "run_times": {"this_property": ["r²SCAN single point with electric field gradients, 2 runs (16 atoms): 11 s (300 k-points) and 17 s (576 k-points) on 16 vCPUs (AMD EPYC)."]}}